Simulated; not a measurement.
{"formula": "Ca2Mn2Si2C", "space_group": "C2/m", "property": "magnetocrystalline anisotropy and orbital moments", "method": {"name": "r²SCAN with spin–orbit coupling, in the projected form, by second variation, summed by tetrahedra", "program": "dft", "known_error": "On 20 ferromagnetic metals in our tests, given their measured structures and orders, it had the measured easy direction for 16 and the anisotropy constant within a factor of two for 10, but another order can reverse its sign. r²SCAN has no unique form for spins that can tilt. On 60 random magnets with small cells, in the DFT code but with smearing, older PAW data and coarser k-meshes, the spin–orbit part in its multicollinear form, which we trust less, differed from the projected form's by a median of 21%, and had the other sign for 6. In the projected form, second variation came within 10% of self-consistent runs for 56 of the 58 of those that had both."}, "notes": ["These values belong to the calculated collinear order, which may well not be the real one, and another order would have others.", "In the calculated order, spins are opposed in all of the Mn–Mn pairs at 2.91 Å and in none at 3.68 Å. The real crystal's pattern can be another.", "The anisotropy is for 0 K, and includes the dipolar energy. We haven't tested the orbital moments against measurements.", "The remaining notes are on the crystal's structure and ground state.", "r²SCAN can give a metal moments that are too large, or that the real one lacks, and can choose the wrong order."], "values": {"anisotropy_constant_MJ_per_m3": 0.027, "anisotropy_energy_meV_per_magnetic_atom": 0.01, "easy_axis": "b", "hard_axis": "[1 0 0.55]", "direction_is_clear_of_the_k_point_error": true, "orbital_moments_μB": {"spins along b": {"Mn": 0.008, "C": -0.003}, "spins along [0.24 0 1]": {"Mn": 0.006, "C": -0.004}}}, "structure": {"cell": {"a": 10.888, "b": 4.055, "c": 7.082, "beta": 129.83}, "sites": [["Ca", "4i", 0.4312, 0, 0.7004], ["Mn", "4i", 0.1989, 0, 0.0844], ["Si", "4i", 0.1442, 0, 0.6956], ["C", "2a", 0, 0, 0]], "relaxed_in": "r²SCAN", "starting_structure": "a calculated one, made by putting other elements into a structure from the Materials Project or the Crystallography Open Database and relaxing it with the learned potential PET-OMat"}, "ground_state": {"method": "r²SCAN", "program": "dft", "energy_above_hull_meV_per_atom": 70, "magnetic_order": "antiferromagnetic"}, "notes_on_the_results": {"notes": ["Spin–orbit coupling is added to the collinear state by second variation. In r²SCAN the spin moments within atomic spheres are Mn ±2.42, C ±0.33 μB. The magnetic atoms are taken to be those of Mn.", "The easiest direction is b. Spins along [0.24 0 1] cost 0.0100 meV per magnetic atom more, and along [1 0 0.55], the hardest, 0.0622. The barrier between the first two is K = 0.0266 MJ/m³, to within about 0.0020 from the k-points and how they are summed.", "In meV per magnetic atom, the energy along [0.24 0 1] less that along b is made of +0.0052 from spin–orbit coupling in second variation with smearing, +0.0015 from removing the smearing and +0.0033 from the dipolar fields between the atoms (without a sample's shape). Half the change in each element's spin–orbit energy is Ca −0.0026, Mn +0.0112, Si −0.0041, C +0.0001. That splits what two elements cause together equally between them, and would add up to the first part if second order were exact.", "Orbital moments are means over a site's atoms, projected on orthogonalised (Löwdin) atomic orbitals, in second variation, and positive where parallel to the atom's spin.", "The dipolar part is summed over the spin density of the run without spin–orbit coupling. It leaves out each atom's field on itself, taking an atom to be all the points that lie nearest to it. With touching spheres as the atoms, it would be +0.0080 meV per magnetic atom, in place of +0.0033.", "In its projected form, r²SCAN sees the spin density only along the direction that is being tested, so a tilt of the spins away from that direction has no exchange field.", "The finest k-mesh has 1,536 points. The directions' energies are summed on it by tetrahedra, which have no smearing but converge more slowly with the k-mesh. The density, the spin and orbital moments and the elements' shares have a Gaussian smearing of 0.1 eV. The PAW data and the cutoff, of 528 eV, are the defaults of the DFT code."]}, "run_times": {"this_property": ["r²SCAN single point (14 atoms, 192 k-points, spin-polarised): 19 s on 8 vCPUs (Intel Xeon).", "NumPy and SciPy, dipolar sum over the spin density: 4 s on 8 vCPUs (Intel Xeon).", "r²SCAN single point with force-theorem magnetic anisotropy, continued from the converged state, 2 runs (14 atoms, 192 k-points, spin-polarised): 68 s and 4.6 min (1,536-point k-mesh for the non-self-consistent bands) on 8 vCPUs (Intel Xeon).", "Together these used 49 vCPU-minutes."]}}